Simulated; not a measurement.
{"formula": "Li4Mn3VS8", "space_group": "R-3m", "property": "magnetic ground state among collinear orders", "method": {"name": "r²SCAN", "program": "dft", "known_error": "On metals of V to Ni other than oxides and halides in our tests, it told rightly whether a magnet has a net moment or is an antiferromagnet in 82 of 96, made strong magnets' net moments 14% too large on average, and gave moments to 13 of 22 that have no magnetic order. Its competing phases and elements may have used any of our builds. Put on one zero, their energies agreed within 0.13 meV per atom in nine of ten, but about one magnetic run in fifty ended in another state."}, "notes": ["The moments are spins alone, and a site's is that within a sphere whose radius is about 0.4 of its atom's shortest bond.", "A label such as S1 counts that element's sites, in the structure's order.", "The polarisation is averaged over about 0.1 eV.", "Without a U, r²SCAN can turn an insulating sulfide or selenide with moments into a metal, as r²SCAN did GaV₄S₈ in our tests, though most such metals had no gap in HSE06 either.", "r²SCAN can give a metal moments that are too large, or that the real one lacks, and can choose the wrong order."], "caution": "Some of these results are doubtful; see the notes after them.", "values": {"magnetic_order": "ferromagnetic", "kind_of_order_is_decided_in_this_method": true, "net_moment_μB_per_formula_unit": 14.0, "magnetisation_T": 0.63, "site_moments_μB": {"Mn": 3.84, "V": 1.77, "S1": -0.06, "S2": -0.05}, "spin_polarisation_at_fermi_level_percent": 100, "whole_band_gap_of_the_insulating_spin_eV": 1.66, "list_of_orders": [{"order": "parallel spins", "energy_meV_per_magnetic_atom": 0}, {"order": "spins opposed in none of the Mn–Mn pairs at 3.55 Å, none of the Mn–V pairs at 3.55 Å and half of the Mn–Mn pairs at 6.30 Å", "energy_meV_per_magnetic_atom": 12.7}, {"order": "spins opposed in 2/3 of the Mn–Mn pairs at 3.55 Å, 1/3 of the Mn–V pairs at 3.55 Å and 2/3 of the Mn–Mn pairs at 6.30 Å", "energy_meV_per_magnetic_atom": 23}, {"order": "Mn opposed to V (spins opposed in none of the Mn–Mn pairs at 3.55 Å, all of the Mn–V pairs at 3.55 Å and none of the Mn–Mn pairs at 6.30 Å)", "energy_meV_per_magnetic_atom": 81}]}, "structure": {"cell": {"a": 7.091, "c": 17.885}, "sites": [["Li", "3a", 0, 0, 0], ["Li", "9e", 0.5, 0, 0], ["Mn", "9d", 0.5, 0, 0.5], ["V", "3b", 0, 0, 0.5], ["S", "6c", 0, 0, 0.2428], ["S", "18h", 0.1652, 0.8348, 0.576]], "relaxed_in": "r²SCAN", "starting_structure": "a calculated one from the Alexandria database"}, "ground_state": {"method": "r²SCAN", "program": "dft", "energy_above_hull_meV_per_atom": 19}, "notes_on_the_results": {"notes": ["By their coarse meshes of k-points, the list's energies can be several meV off.", "This is the lowest state found from 11 collinear starts. The list's distances and energies, per Mn or V atom, are from rougher runs with fewer k-points, on the structure relaxed from parallel spins. With the two compared states relaxed and with the full k-points, the best other state (spins opposed in 2/3 of the Mn–Mn pairs at 3.55 Å, 2/3 of Mn–V at 3.55 Å and 2/3 of Mn–Mn at 6.30 Å) lies 9.4 meV per Mn or V atom higher. The list leaves out further states, from +26 up.", "The best other state, which lay at +39 meV per Mn or V atom in the rougher runs, has relaxed into a structure that differs from the ground state's by a strain of up to 2.3% and shifts of up to 0.12 Å. A start with parallel spins that is relaxed from there reaches no clearly lower form.", "The V ions lie on a symmetry axis and, by a rough count from the net moment, may have their d level partly filled, and no run started from a Jahn–Teller distortion that alternates from ion to ion. So r²SCAN could have missed a gap that needs such a distortion, or an order of the orbitals or charges.", "It is a half-metal, with its gap in the minority spin."]}}